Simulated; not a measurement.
{"formula": "Ba2CuTaS5", "space_group": "Cmc2_1", "property": "electric field gradients and quadrupole couplings", "method": {"name": "r²SCAN", "program": "dft", "known_error": "In our tests on 74 crystals, 83 quadrupole couplings of various elements lay typically 10% from the measured ones, and within 25% four times in five, though small ones can be far off."}, "notes": ["The gradients are for atoms at rest. Vzz is the tensor's principal value of largest size. A coupling is the size of eQVzz/h, for the isotope's tabulated quadrupole moment Q (Stone, IAEA, INDC(NDS)-0833, 2021). A site's number counts its element's sites in the structure's order.", "Spin–orbit coupling is left out, which can move the gradients at and beside Ta. In our tests it moved some heavy elements' by next to nothing, and Bi's in Bi₂Se₃ by over half.", "The remaining notes are on the crystal's structure and ground state.", "r²SCAN puts Cu's and Ag's filled d levels too high, so such a compound's gap is typically 0.6 to 1.1 eV too narrow, and can close."], "caution": "Some of these results are doubtful; see the notes after them.", "structure": {"cell": {"a": 3.854, "b": 17.983, "c": 12.485}, "sites": [["Ba", "4a", 0, 0.1138, 0], ["Ba", "4a", 0, 0.1227, 0.3754], ["Cu", "4a", 0, 0.4208, 0.2488], ["Ta", "4a", 0, 0.1986, 0.677], ["S", "4a", 0, 0.0684, 0.6463], ["S", "4a", 0, 0.2896, 0.0452], ["S", "4a", 0, 0.3004, 0.3135], ["S", "4a", 0, 0.3358, 0.6838], ["S", "4a", 0, 0.4946, 0.3962]], "relaxed_in": "r²SCAN", "starting_structure": "a calculated one from the Alexandria database"}, "values": {"sites": {"Ba1": {"Vzz_1e21_V_per_m2": -14.8, "asymmetry": 0.48, "isotope": "137Ba", "quadrupole_coupling_size_MHz": 84.5, "highest_NQR_line_MHz": 43.9}, "Ba2": {"Vzz_1e21_V_per_m2": -5.98, "asymmetry": 0.32, "isotope": "137Ba", "quadrupole_coupling_size_MHz": 34.1, "highest_NQR_line_MHz": 17.3}, "Cu": {"Vzz_1e21_V_per_m2": -4.15, "asymmetry": 0.61, "Vzz_axis": "towards a neighbouring S", "isotope": "63Cu", "quadrupole_coupling_size_MHz": 22.1, "highest_NQR_line_MHz": 11.7}, "Ta": {"Vzz_1e21_V_per_m2": -37.9, "asymmetry": 0.13, "isotope": "181Ta", "quadrupole_coupling_size_MHz": 2902, "highest_NQR_line_MHz": 621}, "S1": {"Vzz_1e21_V_per_m2": -5.25, "asymmetry": 0.22, "isotope": "33S", "quadrupole_coupling_size_MHz": 8.8, "highest_NQR_line_MHz": 4.44}, "S2": {"Vzz_1e21_V_per_m2": -9.17, "asymmetry": 0.4, "isotope": "33S", "quadrupole_coupling_size_MHz": 15.4, "highest_NQR_line_MHz": 7.89}, "S3": {"Vzz_1e21_V_per_m2": 3.95, "asymmetry": 0.53, "isotope": "33S", "quadrupole_coupling_size_MHz": 6.63, "highest_NQR_line_MHz": 3.47}, "S4": {"Vzz_1e21_V_per_m2": 2.71, "asymmetry": 0.83, "isotope": "33S", "quadrupole_coupling_size_MHz": 4.54, "highest_NQR_line_MHz": 2.52}, "S5": {"Vzz_1e21_V_per_m2": 7.17, "asymmetry": 0.41, "isotope": "33S", "quadrupole_coupling_size_MHz": 12.0, "highest_NQR_line_MHz": 6.18}}}, "ground_state": {"method": "r²SCAN", "program": "dft", "energy_above_hull_meV_per_atom": 82, "magnetic_order": "none"}, "notes_on_the_results": {"notes": ["By Löwdin's projections, Cu's d orbitals hold 9.67 electrons, and dxy + dx²−y² − (dxz + dyz)/2 − dz² is −0.03, with z along the axis of Vzz. These counts move charge from anions to cations, so they compare only between sites with like neighbours, and to about 0.03 electron. A positive imbalance makes Vzz more positive, but uneven p orbitals, which aren't counted, often outweigh it.", "At Ba1, Ba2, Ta, S1, S2, S3, S4 and S5, a coarser mesh of k-points may change the gradient by up to a quarter, or by 0.04 × 10²¹ V/m² where it is small.", "Where the asymmetry is near 1, Vzz's sign and axis say little."]}, "run_times": {"this_property": ["r²SCAN single point with electric field gradients, 2 runs (18 atoms): 36 s (240 k-points) and 56 s (540 k-points) on 16 vCPUs (AMD EPYC).", "r²SCAN single point (18 atoms, 240 k-points): 36 s on 16 vCPUs (AMD EPYC).", "Together these used 34 vCPU-minutes."]}}